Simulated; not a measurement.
{"formula": "K3La2CeO6", "space_group": "C2/m", "property": "refractive index and optical absorption", "method": {"name": "r²SCAN+U by independent particles, moved to HSE06's gap, without excitons, local fields, phonons or spin–orbit coupling", "program": "dft", "known_error": "We have no test on magnets, and in our tests on 54 other crystals with direct gaps over 1.2 eV, it missed the refractive index measured below the gap by 3% on average."}, "notes": ["Spin–orbit coupling, which is left out, splits a partly filled f shell, and may change the gap and this spectrum markedly.", "The onsets share the error of HSE06's gap. We have no test on such magnets, and in our tests on 44 magnetic insulators of 3d metals HSE06 missed the measured gap by 0.7 eV on average.", "Coordinates of k are in the reciprocal axes of the conventional cell.", "The remaining notes are on the crystal's structure and ground state.", "In our tests on UO₂, CeO₂ and CeF₃, the gap in r²SCAN+U was about 1 to 3 eV too narrow (against the measured gaps in Chen and Kaltsoyannis, J. Phys. Chem. C 126, 11426, 2022; Lukens et al., Chemical Science, 2023; and Itoh et al., Journal of Luminescence, 2009).", "r²SCAN+U can choose the wrong magnetic order, or give one to a crystal that really has none."], "caution": "The crystal's structure or ground state is in some doubt; see the notes after the results.", "values": {"refractive_index_at_long_wavelengths": 1.82, "electronic_permittivity": 3.33, "refractive_index_at_589_nm": 1.86, "refractive_index_at_589_nm_by_polarisation": {"perpendicular to the ab plane": 1.79, "along a": 1.89, "along b": 1.89}, "birefringence_at_long_wavelengths": 0.091, "birefringence_at_589_nm": 0.099, "abbe_number": null, "onset_of_direct_absorption_at_1_per_μm_eV": 3.1, "onset_above_band_gap_eV": 0.37, "onset_of_direct_absorption_at_10_per_μm_eV": 6.07, "direct_absorption_at_589_nm_per_μm": 0, "efficiency_of_an_ideal_solar_cell_0.5_μm_thick_by_direct_absorption_percent": 4.6}, "structure": {"cell": {"a": 6.404, "b": 11.092, "c": 6.572, "beta": 108.95}, "sites": [["K", "2a", 0, 0, 0], ["K", "4g", 0, 0.3346, 0], ["La", "4h", 0, 0.1667, 0.5], ["Ce", "2d", 0, 0.5, 0.5], ["O", "4i", 0.2344, 0, 0.6927], ["O", "8j", 0.2292, 0.3351, 0.693]], "relaxed_in": "r²SCAN+U (U = 1 eV on Ce)", "starting_structure": "a calculated one from the Alexandria database"}, "ground_state": {"method": "r²SCAN+U", "program": "dft", "energy_above_hull_meV_per_atom": 0, "magnetic_order": "ferromagnetic", "kind_of_order_is_decided_in_this_method": false}, "notes_on_the_results": {"notes": ["Every transition is moved up by 1.43 eV, which makes the least direct gap 2.74 eV, as in HSE06. That is also its band gap, to within 0.02 eV.", "The transition across r²SCAN+U's least direct gap, at the zone-boundary point k = (0, 1, 0), is weak: its Kane energy 2|p|²/m is 0.03 eV, as a mean over polarisations. The first transition at that point whose mean Kane energy is 1 eV or more lies 2.97 eV higher.", "Direct absorption that is under 1 per μm, but can still matter in a thick piece, begins at the least direct gap of 2.74 eV.", "Some polarisation reaches 1 per μm at 3.01 eV, and at 3.27 eV all of them do, a spread of 0.26 eV. The first polarisation lies along b and the last at 5° from c, 90° apart.", "Up to 10 eV, the mean ε₂, smoothed by 0.1 eV, has peaks of 0.23 at 3.5 eV and 4.6 at 8.2 eV.", "The mean index rises by 0.0311 from 656 to 486 nm, for an Abbe number of 27.6, which doesn't count, since the crystal absorbs at or near those wavelengths.", "Sunlight (AM1.5G) offers 3.7 mA/cm² above the band gap of 2.73 eV, of which a film 500 nm thick on a mirror, with no reflection at its front, absorbs 2.1. With only the radiative loss of a perfect absorber with that gap, a film's efficiency would be 4.6%. That is as uncertain as the absorption near the edge.", "The shift exceeds the gap that it corrects, so the strength of the absorption near the edge is uncertain. Where that absorption is strong, the index is uncertain too, even at long wavelengths. In a magnet one shift for all transitions is crude, and those within an ion's own shell, which colour many such crystals, are missing. r²SCAN+U misplaces the f levels of La and Ce, so the transitions from or to them are unreliable.", "The remaining notes are on the crystal's structure and ground state.", "The magnetic order is undecided, since the lowest states are too close to rank with confidence."]}, "run_times": {"this_property": ["HSE06 single point with band energies (12 atoms, 36 k-points, bands at 3 k-points, spin-polarised): 3.0 min on 16 vCPUs (Intel Xeon).", "r²SCAN+U single point with independent-particle optics, 2 runs (12 atoms, 192 k-points, spin-polarised): 43 s (1 k-point for the optics, 53 empty bands) and 12 min (80 empty bands, k·p interpolation between the k-points) on 16 vCPUs (Intel Xeon).", "Together these used 4.3 vCPU-hours."]}}